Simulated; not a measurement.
{"formula": "MnIn2SnBr6", "space_group": "P2_1/c", "property": "magnetic ground state among collinear orders", "method": {"name": "r²SCAN+U+rVV10 (U = 1.7 eV on Mn)", "program": "dft", "known_error": "On oxides and halides with a U in our tests, it told rightly whether a magnet has a net moment or is an antiferromagnet in 158 of 184, missed measured ordered moments by 0.3 μB on average, and gave an order to 10 of 11 that really have none. Its competing phases and elements may have used any of our builds. Put on one zero, their energies agreed within 0.13 meV per atom in nine of ten, but about one magnetic run in fifty ended in another state."}, "notes": ["The moments are spins alone, and a site's is that within a sphere whose radius is about 0.4 of its atom's shortest bond.", "The values with spin–orbit coupling rest on a further run, with no atom moved and the spins started along c. All the others leave it out.", "In our tests on five chlorides and bromides, the gap in r²SCAN with a U was up to 1.5 eV too narrow."], "caution": "Some of these results are doubtful; see the notes after them.", "values": {"magnetic_order": "antiferromagnetic", "kind_of_order_is_decided_in_this_method": true, "net_moment_μB_per_formula_unit": 0.0, "site_moments_μB": {"Mn": [4.55, -4.55]}, "with_spin_orbit": {"sizes_of_spin_moments_μB": {"Mn": 4.54}}, "without_it_on_the_same_k_points": {"sizes_of_spin_moments_μB": {"Mn": 4.54}}, "list_of_orders": [{"order": "the ground state's order (spins opposed in all of the Mn–Mn pairs at 7.18 Å and none at 7.58 Å)", "energy_meV_per_magnetic_atom": -4.3}, {"order": "spins opposed in all of the Mn–Mn pairs at 7.18 Å and all at 7.58 Å", "energy_meV_per_magnetic_atom": -4.1}, {"order": "spins opposed in none of the Mn–Mn pairs at 7.18 Å and half at 7.58 Å", "energy_meV_per_magnetic_atom": -1.8}, {"order": "spins opposed in none of the Mn–Mn pairs at 7.18 Å and all at 7.58 Å", "energy_meV_per_magnetic_atom": -0.9}, {"order": "parallel spins", "energy_meV_per_magnetic_atom": 0}]}, "structure": {"cell": {"a": 7.178, "b": 7.99, "c": 12.886, "beta": 122.92}, "sites": [["Mn", "2a", 0, 0, 0], ["In", "4e", 0.2886, 0.0917, 0.7511], ["Sn", "2d", 0.5, 0, 0.5], ["Br", "4e", 0.1296, 0.0215, 0.2387], ["Br", "4e", 0.2105, 0.7035, 0.0483], ["Br", "4e", 0.3596, 0.1723, 0.0443]], "relaxed_in": "r²SCAN+U+rVV10 (U = 1.7 eV on Mn)", "starting_structure": "a calculated one from the Alexandria database"}, "ground_state": {"method": "r²SCAN+U+rVV10", "program": "dft", "energy_above_hull_meV_per_atom": 42}, "notes_on_the_results": {"notes": ["By their coarse meshes of k-points, the list's energies can be several meV off.", "Spins are opposed in all of the Mn–Mn pairs at 7.18 Å and in none at 7.58 Å. The spins form alternating (100) layers, 6.0 Å apart. With its spins parallel, the net moment is 5.00 μB per formula unit, which counts the spin outside the spheres too.", "This is the lowest state found from six collinear starts. The list's distances and energies, per Mn, are from rougher runs with fewer k-points, on the structure relaxed from parallel spins. With the full k-points, and relaxed only where that promised a gain, this state lies 4.2 meV per Mn below parallel spins. Relaxing this order promised next to no gain, so its structure is the one to which the parallel start relaxed. The list leaves out further states, from −0.7 up."]}}